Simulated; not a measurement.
{"material": "amorphous Fe₇₇Si₁₂Zr₁₁", "nominal_atomic_percent": {"Fe": 77.0, "Si": 12.0, "Zr": 11.0}, "how_its_cells_were_made": "The learned potential PET-OMat-S 1.0 cooled 4 melts of about 100 atoms (starting temperature 1700 to 2000 K) at 18 to 65 K/ps, with its pressure corrected to DFT's, to 45% of their starting temperature, and then to 300 K in a few ps. VASP, in r²SCAN at one k-point, with collinear spin from a ferromagnetic start, then relaxed each glass's atoms and volume at 0 K. So fast a quench leaves more disorder than a real glass has, and the composition may really crystallise or unmix.", "cell": "Number 2 of 4. One cell's values scatter about the glass's.", "atoms_in_the_cell": {"Fe": 77, "Si": 12, "Zr": 11}, "structure": {"method": "A learned potential's quench, relaxed in r²SCAN by VASP.", "cubic_cell_side_angstrom": 10.945, "positions_angstrom": {"Fe": [[7.57, 5.25, 5.48], [10.87, 9.45, 7.05], [9.93, 10.44, 10.92], [0.78, 7.33, 6.66], [9.13, 3.81, 6.72], [2.3, 2.89, 5.2], [6.67, 0.25, 7.0], [3.92, 3.61, 9.83], [3.86, 5.12, 7.94], [9.91, 5.73, 1.38], [5.88, 5.1, 10.48], [4.82, 7.22, 8.53], [3.19, 4.65, 1.35], [0.75, 8.55, 9.53], [3.09, 2.82, 7.46], [0.29, 10.78, 9.03], [1.26, 6.57, 0.21], [8.76, 10.88, 8.48], [10.31, 2.05, 8.95], [6.01, 4.0, 3.88], [5.45, 7.4, 0.01], [10.15, 9.88, 2.31], [7.76, 5.66, 3.08], [10.54, 8.31, 4.73], [2.08, 5.1, 6.29], [10.88, 2.35, 4.79], [9.34, 1.19, 6.37], [9.21, 1.23, 3.47], [2.05, 6.69, 8.56], [9.94, 7.96, 0.33], [1.57, 3.08, 2.95], [7.66, 6.41, 0.69], [6.23, 10.24, 2.85], [10.42, 6.53, 9.43], [6.35, 2.81, 10.02], [5.47, 5.45, 1.94], [0.33, 7.6, 2.41], [3.92, 2.83, 3.3], [8.08, 7.47, 4.76], [9.08, 6.8, 7.12], [10.17, 3.62, 2.64], [4.84, 9.64, 0.76], [2.19, 9.36, 5.61], [9.95, 1.79, 1.06], [6.35, 0.4, 9.31], [7.51, 6.95, 9.24], [1.3, 9.33, 0.86], [8.57, 9.32, 6.43], [8.31, 1.42, 10.37], [3.09, 5.0, 3.88], [6.41, 9.31, 5.1], [6.93, 9.11, 8.2], [5.05, 2.98, 1.2], [6.14, 0.85, 0.75], [7.83, 2.23, 8.08], [4.73, 9.2, 6.74], [10.81, 10.67, 4.78], [1.93, 7.18, 4.4], [8.46, 3.29, 4.33], [3.91, 0.33, 7.96], [8.81, 7.81, 2.51], [1.97, 1.96, 9.31], [6.25, 1.76, 3.08], [2.77, 2.38, 0.78], [4.31, 1.25, 10.28], [2.11, 0.7, 4.29], [1.66, 4.36, 8.97], [4.12, 9.25, 4.04], [2.62, 10.55, 9.99], [3.08, 8.23, 10.36], [0.56, 3.17, 7.05], [3.37, 7.17, 6.44], [2.6, 9.07, 7.98], [6.2, 7.85, 2.37], [6.79, 2.73, 5.91], [0.63, 0.89, 2.53], [5.32, 2.28, 7.85]], "Si": [[3.53, 5.92, 10.3], [9.34, 8.64, 8.88], [10.9, 5.3, 7.55], [8.6, 9.7, 4.03], [0.99, 0.85, 0.18], [4.82, 9.47, 9.3], [6.67, 7.37, 6.72], [1.2, 5.44, 2.45], [1.55, 9.47, 3.3], [4.46, 3.9, 5.77], [8.19, 0.4, 1.65], [7.35, 0.66, 4.83]], "Zr": [[3.52, 0.34, 2.12], [7.71, 3.41, 1.49], [4.57, 0.89, 5.32], [1.42, 0.73, 6.83], [10.43, 5.46, 4.71], [6.44, 4.79, 7.78], [8.89, 4.38, 9.57], [3.3, 7.42, 2.01], [5.23, 6.59, 4.58], [0.57, 3.75, 0.28], [7.47, 9.28, 0.04]]}}, "density": {"method": "The volume that VASP's r²SCAN gave after the learned potential's quench.", "known_error": "Against 31 measured amorphous metals it was 3% high on average, and its root-mean-square error in a change was 9%.", "g_per_cm3": 7.14}}